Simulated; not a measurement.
{"step": "As• + NH₃ → As–NH₂ + H", "site": "a dangling bond on As, backed by three Ga", "place": "1.2 Å into the GaAs from interface 2, the lower (110) face of GaAs under HfO₂", "stack": "HfO₂ on GaAs(110)", "series": ["a molecule that passivates one dangling bond and frees an H atom (at H110, a dangling bond on As, backed by three Ga) in a stack of HfO₂ on GaAs(110), by the molecule", "the step X• + NH₃ → X–NH₂ + H (X is the site's own atom), at the dangling bonds in a stack of HfO₂ on GaAs(110)"], "model": "The clean cell has 217 atoms and is 11.3 × 12.0 Å in the plane. It repeats 16 Å of GaAs and 11 Å of amorphous HfO₂, with no vacuum. The cell is a periodic stack of 16 Å of GaAs(110), at its own r²SCAN lattice in the plane, and 11 Å of amorphous HfO₂, of about 9.7 g/cm³. The channel's two faces have 10 As–Hf, 10 Ga–O, 2 Ga–H and 2 As–H bonds. The film has just enough oxygen to close every shell. The learned potentials NEP89 and PET-MAD melted the film and cooled it over about 160 ps, with restraints that kept the faces' chosen bonds, the layers and a small dipole, and kept it from crystallising. It was chosen from several such quenches for a clean gap and a weak field in the channel, in r²SCAN. r²SCAN made and undid 12 defects in it, to let it settle, and relaxed its atoms and its period. A real interface has many local structures, and this is only one model. Its faces' As was allowed to bond to the film's metal but not to O, which sets a large dipole. One As atom there is threefold. In HSE06 the film's bands, and probably its defects' levels with them, lie 1.1 eV lower against the channel than on a cation-terminated (001) face, and the barrier for electrons is 1.0 eV in place of 2.1.", "method": "Plane-wave PAW DFT in our DFT code, with waves that fade out about a cutoff of 510 eV and end at 561, the one k-point (¼, ¼, ¼) and 0.01 eV of Gaussian smearing. A model of springs sketched routes for this step, with its possible partners and the sides from which they meet. A learned potential followed those, and proposed 4 routes. The meta-GGA r²SCAN took a single point at each one's top, and relaxed the ends of each, with all atoms free in a fixed lattice. It ran a climbing-image nudged elastic band of five inner images on 2 of them, and the one with about the lowest top is given, with a preference for the named bonds and for low ends. The screened hybrid HSE06 then relaxed that route's ends and band again. The values in the double range-separated hybrid HISS and the long-range corrected hybrid LC-ωPBE are single points on HSE06's structures. The values in r²SCAN+rVV10 and the GGA RPBE are single points on r²SCAN's structures. The periodic images of each stage's fitted dipole are removed by this study's own model of layered dielectrics. Every functional's start, top and end were solved with a search for lower electronic states. This is one step at one site of one model, and another mechanism can be lower. The energies have no vibrations, tunnelling or temperature.", "known_errors": "Against 10 measured activation energies of H₂'s reaction with dangling bonds and of the H's loss, with zero-point terms, HSE06 was 0.35 eV off on average (16% of their size). That missed our marks, but beat predicting no change between like cases. The others' mean misses were: HISS 0.36 eV (17%), r²SCAN 0.39 eV (18%). At the Si and Ge of a channel, its barriers counted from H₂ in the gas were on average 0.33 eV too low (21%), and its energies to free an H atom 0.48 eV too high (18%). Some of the measured barriers count from H₂ dissolved in the oxide, which could move that first error by 0.1 eV (6%) either way. Those are all in Si, SiGe, SiC or SiO₂, and no other material's, passivant's or step's energy was checked. In 162 cases drawn at random, a wider search from another seed found a top over 0.1 eV lower in r²SCAN for 11, by up to 1.05 eV (65% of its barrier). In 124 cases, VASP's r²SCAN barrier on the same structures differed by 0.01 eV on average (0.9%). A site alone was relaxed once from the clean stack's structure, with no search for lower forms. ", "notes": ["In HSE06 and r²SCAN the H that is given off ends bonded to As12 and Hf152, and not as a free atom.", "In r²SCAN the path from the end has to climb at least 0.55 eV out of a well past the top, which is more than its barrier. So no rate is given that way.", "In r²SCAN the path passes a well of at least 0.55 eV, so it is more than one step, and only one of its tops was climbed."], "conventions": "The reaction energy is the end's less the start's. Each is this route's own local minimum, with the reactants or the products side by side, and their lowest form can lie well under it. Atoms keep their numbers in the clean stack, but for added ones and the site's own H, which follow those, and z runs across the layers. Each near atom is given in one periodic image, so a bond may cross the cell's edge. An IAO charge is an atom's charge in our DFT code's intrinsic atomic orbitals.", "bonds_in_HSE06": {"broken": ["As12–Ga21", "N218–H221"], "formed": ["As12–N218", "As12–H221", "Hf152–H221"]}, "barrier_eV": {"HSE06": 2.28, "HISS": 2.48, "LC-ωPBE": 2.6, "r²SCAN": 2.26, "r²SCAN+rVV10": 2.26, "RPBE": 2.05}, "reverse_barrier_eV": {"HSE06": 0.33, "HISS": 0.33, "LC-ωPBE": 0.29, "r²SCAN": 0.35, "r²SCAN+rVV10": 0.34, "RPBE": 0.34}, "reaction_energy_eV": {"HSE06": 1.95, "HISS": 2.15, "LC-ωPBE": 2.3, "r²SCAN": 1.91, "r²SCAN+rVV10": 1.92, "RPBE": 1.72}, "eV over the neutral dangling bond alone and NH₃ in the gas": {"start": {"HSE06": -0.13, "HISS": -0.3, "LC-ωPBE": -0.35, "r²SCAN": -0.42, "r²SCAN+rVV10": -0.73, "RPBE": 0.67}, "top": {"HSE06": 2.15, "HISS": 2.19, "LC-ωPBE": 2.25, "r²SCAN": 1.85, "r²SCAN+rVV10": 1.53, "RPBE": 2.72}, "end": {"HSE06": 1.82, "HISS": 1.86, "LC-ωPBE": 1.95, "r²SCAN": 1.5, "r²SCAN+rVV10": 1.18, "RPBE": 2.38}}, "agreement_of_the_functionals": {"spread_of_the_barrier": "0.55 eV, or 24% of HSE06's barrier", "all_give_the_reaction_energy_one_sign": true}, "paths": {"HSE06": {"distance_along_it_angstrom": [0.0, 1.91, 3.47, 4.52, 6.83, 9.05, 10.37], "uncorrected_energy_eV": [0.0, 0.53, 0.47, 0.58, 1.8, 2.29, 1.97], "lengths_angstrom": {"As12–Ga21": [2.44, 2.47, 2.45, 2.45, 2.55, 2.69, 2.84], "As12–N218": [3.16, 3.4, 3.63, 3.42, 2.32, 1.99, 1.93], "As12–H221": [2.43, 1.5, 1.5, 1.5, 1.51, 1.55, 1.71], "Hf152–H221": [3.04, 4.07, 4.42, 4.55, 4.78, 3.0, 2.07], "N218–H221": [1.02, 2.21, 2.79, 2.72, 2.34, 2.3, 2.34]}}, "r²SCAN": {"distance_along_it_angstrom": [0.0, 1.68, 2.96, 4.72, 6.64, 8.69, 10.06], "uncorrected_energy_eV": [0.0, 0.65, 0.1, 0.33, 1.74, 2.27, 1.92], "lengths_angstrom": {"As12–Ga21": [2.44, 2.43, 2.45, 2.45, 2.52, 2.7, 2.83], "As12–N218": [3.16, 3.01, 3.55, 3.59, 2.47, 2.03, 1.94], "As12–H221": [2.46, 1.74, 1.5, 1.5, 1.51, 1.55, 1.72], "Hf152–H221": [3.0, 3.81, 4.5, 4.44, 4.68, 3.03, 2.06], "N218–H221": [1.02, 1.34, 2.78, 2.81, 2.34, 2.3, 2.33]}}}, "hydrogen's_vibrations_in_r²SCAN": {"moving_atoms_with_all_others_held": ["H221"], "harmonic_modes_per_cm": {"start": [953, 1185, 3333], "top": [92, 986, 1820], "end": [752, 865, 1379]}, "note": "The top's unstable mode needs atoms that are held here, so it isn't among these, and the top's zero-point term keeps a mode too many.", "zero_point_energy_to_add_eV": {"barrier": {"H": -0.16, "D": -0.113}, "reverse_barrier": {"H": -0.006, "D": -0.004}, "reaction_energy": {"H": -0.154, "D": -0.109}}}, "rates": {"about": "Estimates as (kT/h) exp(−barrier/kT), with any zero-point term above, and with no entropy or tunnelling. They are for atoms that already lie as at that end, so the supply of a reactant isn't in them. A barrier under 0.15 eV has none, nor has a path with no top between its ends, or an end that is held or that lies over a dip. The isotope ratio is from the harmonic partition functions of the modes above. An error of 0.1 eV is a factor of 18 at 125 °C, and of 6 at 400 °C.", "forward at 125 °C": {"log10_per_second": {"HSE06": -13.9, "HISS": -16.4, "LC-ωPBE": -18.0, "r²SCAN": -13.7, "r²SCAN+rVV10": -13.7, "RPBE": -11.0}, "spread_in_decades": 7.0, "rate_over_that_with_D_for_every_moving_H": 3.0}, "forward at 400 °C": {"log10_per_second": {"HSE06": -2.7, "HISS": -4.2, "LC-ωPBE": -5.1, "r²SCAN": -2.6, "r²SCAN+rVV10": -2.6, "RPBE": -1.0}, "spread_in_decades": 4.1, "rate_over_that_with_D_for_every_moving_H": 1.7}, "reverse at 125 °C": {"log10_per_second": {"HSE06": 8.8, "HISS": 8.8, "LC-ωPBE": 9.3}, "spread_in_decades": 0.5, "rate_over_that_with_D_for_every_moving_H": 0.9}, "reverse at 400 °C": {"log10_per_second": {"HSE06": 10.7, "HISS": 10.7, "LC-ωPBE": 11.0}, "spread_in_decades": 0.3, "rate_over_that_with_D_for_every_moving_H": 0.9}}, "electrons_in_HSE06": {"gap of GaAs, eV": 1.25, "start": {"iao_charges": {"N218": -0.73, "H219": 0.32, "H220": 0.31, "H221": 0.3, "As12": -0.09}, "hirshfeld_spins": {"As12": 0.62}, "localised orbitals over the valence edge of GaAs": [{"eV": 0.64, "spin": "down", "filling": 0.0, "largest_shares": {"As12": 0.49}}]}, "top": {"iao_charges": {"N218": -0.78, "H219": 0.3, "H220": 0.27, "H221": -0.04, "As12": 0.3}, "hirshfeld_spins": {"Ga11": 0.22, "As12": 0.17, "N218": 0.1, "As23": 0.08}, "localised orbitals over the valence edge of GaAs": [{"eV": 0.08, "spin": "up", "filling": 1.0, "largest_shares": {"Ga11": 0.19, "As12": 0.14, "H221": 0.1, "As23": 0.09}}, {"eV": 1.15, "spin": "down", "filling": 0.0, "largest_shares": {"Ga11": 0.19, "As12": 0.13, "H221": 0.11, "As23": 0.07}}]}, "end": {"iao_charges": {"N218": -0.74, "H219": 0.31, "H220": 0.28, "H221": -0.14, "As12": 0.35}, "hirshfeld_spins": {"As12": 0.18, "Ga21": 0.16, "H221": 0.12, "Hf152": 0.11}, "localised orbitals over the valence edge of GaAs": [{"eV": 0.55, "spin": "down", "filling": 0.0, "largest_shares": {"Ga21": 0.16, "H221": 0.15, "As12": 0.15, "Ga11": 0.06}}]}}, "ends_in_HSE06": {"start": [{"atom": "N218", "bonds_angstrom": {"H221": 1.016, "H220": 1.019, "H219": 1.02, "Hf198": 2.309}, "bond_angles_degrees": [104.3, 104.5, 104.6, 104.7, 106.8, 129.6]}, {"atom": "H219", "bonds_angstrom": {"N218": 1.02}}, {"atom": "H220", "bonds_angstrom": {"N218": 1.019}}, {"atom": "H221", "bonds_angstrom": {"N218": 1.016}}, {"atom": "As12", "bonds_angstrom": {"Ga11": 2.431, "Ga21": 2.443, "Ga10": 2.496}, "bond_angles_degrees": [111.6, 118.2, 118.7]}], "end": [{"atom": "N218", "bonds_angstrom": {"H219": 1.021, "H220": 1.022, "As12": 1.925, "Hf198": 2.431}, "bond_angles_degrees": [92.3, 102.3, 103.5, 105.7, 114.5, 133.2]}, {"atom": "H219", "bonds_angstrom": {"N218": 1.021}}, {"atom": "H220", "bonds_angstrom": {"N218": 1.022}}, {"atom": "H221", "bonds_angstrom": {"As12": 1.71, "Hf152": 2.074}, "bond_angles_degrees": [142.8]}, {"atom": "As12", "bonds_angstrom": {"H221": 1.71, "N218": 1.925, "Ga10": 2.501, "Ga11": 2.586}, "bond_angles_degrees": [72.2, 79.8, 82.2, 93.9, 122.6, 128.8]}]}, "near_atoms_in_HSE06_angstrom": {"start": {"H221": [-0.06, 1.05, -0.56], "As12": [-0.44, 0.79, 1.82], "N218": [-0.4, 1.77, -1.18], "O109": [1.9, -1.25, 0.05], "Ga11": [0.69, -1.35, 1.65], "O161": [-2.11, -0.38, -0.94], "H220": [0.4, 2.36, -1.41], "Hf152": [2.94, 0.52, -0.44], "H219": [-0.99, 2.36, -0.58], "O126": [-0.05, 0.13, -3.34], "Hf198": [-1.89, 0.69, -2.57], "O108": [2.19, 2.37, 0.12], "Ga10": [0.9, 2.88, 1.56], "O176": [2.4, 0.56, -2.33], "Ga21": [-2.19, 0.75, 3.53], "Hf140": [1.36, 1.51, -3.81], "O138": [-2.51, 2.63, -2.39], "O144": [2.12, 3.1, -2.68], "As9": [-0.76, 4.63, 1.04], "O105": [-4.41, 2.29, -0.21], "O204": [-0.36, 2.77, -4.14], "O125": [-4.34, 0.79, -2.58], "Hf127": [3.45, 3.64, -1.11], "Hf177": [-5.26, 0.5, -0.86], "As16": [-3.54, 2.77, 3.37], "Hf113": [-1.65, 4.27, -3.16], "O186": [0.02, 5.11, -2.47], "Hf200": [-4.47, 3.36, -1.98], "Ga4": [-5.18, 2.69, 1.56], "Hf117": [1.8, 4.88, -3.63]}, "top, those over 0.1 Å from the start": {"H221": [0.0, 0.0, 0.0], "As12": [-0.52, 0.88, 1.17], "N218": [-1.45, 1.75, -0.36], "O109": [1.99, -1.31, 0.12], "Ga11": [0.8, -1.42, 1.75], "O161": [-2.46, -0.52, -0.91], "H220": [-1.08, 2.7, -0.4], "H219": [-2.42, 1.9, -0.07], "O126": [-0.11, 0.24, -3.09], "Hf198": [-2.01, 0.67, -2.41], "Ga21": [-2.16, 0.7, 3.29]}, "end, those over 0.1 Å from the start": {"H221": [0.8, 0.63, -0.02], "As12": [-0.33, 0.89, 1.23], "N218": [-1.32, 1.57, -0.28], "O109": [1.99, -1.41, 0.1], "Ga11": [0.69, -1.46, 1.56], "O161": [-2.4, -0.58, -0.9], "H220": [-1.04, 2.55, -0.32], "Hf152": [2.84, 0.53, -0.41], "H219": [-2.29, 1.64, 0.04], "O126": [-0.1, 0.21, -3.11], "Hf198": [-1.99, 0.61, -2.41], "O108": [2.3, 2.5, 0.16], "Ga10": [0.99, 2.99, 1.53], "Ga21": [-2.17, 0.77, 3.38]}}, "other_routes_in_r²SCAN": ["Its top lies 1.54 eV under the given one's, and in it As12–N218 doesn't change as named."], "run_times": ["r²SCAN relaxation in our DFT code (217 atoms): 143 s on 16 vCPUs (AMD EPYC).", "r²SCAN single point with a search for lower states in our DFT code, 5 runs (216 to 220 atoms): 219 to 889 s each on 32 vCPUs (AMD EPYC, Intel Xeon).", "sketches of the reaction's routes from a model of springs: 6 s on 2 vCPUs (AMD EPYC).", "searches for saddles and their ends with a learned potential, and not DFT (220 atoms): 45 s on one shared H100.", "r²SCAN single point in our DFT code, 4 runs (220 atoms): 97 to 311 s each on 32 vCPUs (AMD EPYC, Intel Xeon).", "r²SCAN relaxation of a reaction's end in our DFT code, 9 runs (216 to 220 atoms): 173 to 726 s each on 32 vCPUs (AMD EPYC, AMD EPYC 9755, Intel Xeon).", "r²SCAN elastic band in our DFT code, 2 runs (220 atoms): 2,619 to 5,647 s each on 32 vCPUs (AMD EPYC, Intel Xeon).", "HSE06 relaxation in our DFT code (217 atoms): 416 s on 32 vCPUs (AMD EPYC).", "HSE06 single point with a search for lower states in our DFT code, 4 runs (217 to 220 atoms): 73 to 137 s each on one H100.", "HSE06 relaxation of a reaction's end in our DFT code (220 atoms): 2,330 s on 32 vCPUs (Intel Xeon).", "HSE06 relaxation of a reaction's end in our DFT code (220 atoms): 49 s on one H100.", "HSE06 elastic band in our DFT code (220 atoms): 696 s on one H100.", "HSE06 relaxation of a reaction's end in our DFT code (216 atoms): 27 s on one H200.", "HSE06 single point with a search for lower states in our DFT code (216 atoms): 58 s on one H200.", "HISS single point with a search for lower states in our DFT code, 3 runs (220 atoms): 78 to 155 s each on one H100.", "HISS single point with a search for lower states in our DFT code, 2 runs (216 to 217 atoms): 81 to 97 s each on one H200.", "RPBE single point with a search for lower states in our DFT code, 5 runs (216 to 220 atoms): 156 to 405 s each on 32 vCPUs (AMD EPYC, Intel Xeon).", "r²SCAN+rVV10 single point with a search for lower states in our DFT code, 5 runs (216 to 220 atoms): 181 to 892 s each on 32 vCPUs (AMD EPYC, Intel Xeon).", "LC-ωPBE single point with a search for lower states in our DFT code, 3 runs (220 atoms): 162 to 349 s each on one H100.", "LC-ωPBE single point with a search for lower states in our DFT code, 2 runs (216 to 217 atoms): 142 to 154 s each on one H200.", "r²SCAN displacements of hydrogen in our DFT code, 3 runs (220 atoms): 308 to 1,224 s each on 32 vCPUs (AMD EPYC, Intel Xeon)."]}